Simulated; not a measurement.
{"formula": "Pd2SbTe2", "space_group": "C2/m", "property": "orbital make-up of the electronic states", "method": {"name": "r²SCAN, with Löwdin's projections of the states", "program": "our DFT code", "known_error": "In our tests on 61 crystals, our DFT code and VASP agreed within 0.05 eV on a centre and 1 point on a share nine times in ten, but another choice of orbitals often changes a share by 10 to 60% of itself, and typically moves a centre by 0.1 eV, or by 0.3 for an early metal's d and 0.7 for a metal's p."}, "notes": ["Our DFT code projects the states on free atoms' orbitals, made orthogonal by Löwdin's method, and our own script averages over energy, so counts and shares are approximate.", "A shell's centre is the mean energy of the middle 80% of its filled states, over all its element's atoms, and its marks are the means around their 10% and 90% points. Its count includes its share of the bonds, so a formally empty shell has one too.", "Energies are from the Fermi level, and states are counted down to −12 eV, or −17 for Sb 5s, Sb 5p, Te 5s and Te 5p. A shell may have gaps between its marks, so its centre is a mean and needn't be a level. Weight in a distant band can pull a mark far out, and the centre too.", "Densities of states are of both spins, and are converged to about 5%, except beside narrow peaks and in dips. Those at the Fermi level are averaged over about 0.1 eV, so beside a steep edge they take in its tail.", "The rest of the states lies in shells that aren't named, such as most elements' outer s, or in no orbital, as between the atoms. Most metals' empty p shells aren't projected on, so their neighbours' counts and shares take in part of that weight.", "These states are calculated without spin–orbit coupling, which would split Sb 5p and Te 5p."], "caution": "The crystal's structure or ground state is in some doubt; see the notes after the results.", "values": {"filled_shells": {"Pd 4d": {"electrons_per_atom": 9.3, "centre_eV": -3.28, "lower_mark_eV": -5.0, "upper_mark_eV": -1.7}, "Sb 5s": {"electrons_per_atom": 1.7, "centre_eV": -9.59, "lower_mark_eV": -11.2, "upper_mark_eV": -3.1}, "Sb 5p": {"electrons_per_atom": 3.2, "centre_eV": -3.76, "lower_mark_eV": -6.2, "upper_mark_eV": -0.8}, "Te 5s": {"electrons_per_atom": 1.9, "centre_eV": -11.54, "lower_mark_eV": -12.9, "upper_mark_eV": -6.1}, "Te 5p": {"electrons_per_atom": 4.1, "centre_eV": -3.33, "lower_mark_eV": -5.9, "upper_mark_eV": -0.7}}, "states_at_the_fermi_level_per_eV_per_atom": 0.48, "mean_states_per_eV_per_atom_in_ranges_from_the_fermi_level": {"−1.5 to 0 eV": 0.55, "−0.3 to 0 eV": 0.49, "0 to 0.3 eV": 0.47, "0 to 1.5 eV": 0.44}, "shares_at_the_fermi_level_percent": {"Te 5p": 46, "Pd 4d": 25, "Sb 5p": 16, "Sb 5s": 4, "Te 5s": 3, "the rest": 6}, "states_at_the_fermi_level_per_eV_per_atom_of_its_element": {"Pd 4d": 0.3, "Sb 5s": 0.093, "Sb 5p": 0.39, "Te 5s": 0.033, "Te 5p": 0.55}}, "structure": {"cell": {"a": 7.582, "b": 3.964, "c": 8.239, "beta": 110.7}, "sites": [["Pd", "4i", 0.3751, 0, 0.1725], ["Sb", "2a", 0, 0, 0], ["Te", "4i", 0.2492, 0, 0.6516]], "relaxed_in": "r²SCAN", "starting_structure": "a calculated one from the Alexandria database"}, "ground_state": {"method": "r²SCAN", "program": "our DFT code", "energy_above_hull_meV_per_atom": 111, "magnetic_order": "none"}, "notes_on_the_results": {"notes": ["Within 1.5 eV of the Fermi level the density of states, per eV and atom and averaged over about 0.1 eV, is highest (0.70) at the lower end of that range. Within 1.5 eV of the Fermi level it is lowest (0.36) at +1.15 eV.", "The remaining notes are on the crystal's structure and ground state.", "The crystal lies 111 meV per atom above another structure of this formula, one built by analogy with a form of Ni₂SbTe₂, in space group P6_3/mmc."]}, "run_times": {"this_property": ["Our DFT code, r²SCAN single point with density of states (5 atoms, 11×11×11 k-mesh, 19×19×19 k-mesh for the density of states): 75 s on 16 vCPUs (Intel Xeon)."]}}